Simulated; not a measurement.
{"formula": "La5Zn3", "space_group": "P4/mmm", "property": "relaxed structure and formation energy", "method": {"name": "r²SCAN", "program": "dft", "known_error": "On alloys and other crystals with few anions or none in our tests, it missed measured formation enthalpies by 0.05 eV per atom and volumes by 1.5% on average. Its competing phases and elements may have used any of our builds. Put on one zero, their energies agreed within 0.13 meV per atom in nine of ten, but about one magnetic run in fifty ended in another state."}, "notes": ["A learned potential took the relaxation's first steps, and DFT finished it. No distortion of lower symmetry was looked for, except any that an order of spins or orbitals brings, so the crystal may be unstable against one.", "The hull is built from a list of measured and predicted phases of these elements, in the same method. Most of those were relaxed by a learned potential and then loosely by DFT, which in a few left the potential's cell as it was.", "The states at the Fermi level are averaged over about 0.1 eV.", "A label such as La1 counts that element's sites, in the structure's order.", "The formation energy is relative to double hcp La and hcp Zn.", "Our list of phases has no other structure of this formula, so none was compared.", "r²SCAN can give a metal moments that are too large, or that the real one lacks, and can choose the wrong order."], "caution": "Some of these results are doubtful; see the notes after them.", "structure": {"cell": {"a": 3.823, "c": 16.049}, "sites": [["La", "1a", 0, 0, 0], ["La", "2g", 0, 0, 0.2233], ["La", "2h", 0.5, 0.5, 0.3905], ["Zn", "1b", 0, 0, 0.5], ["Zn", "2h", 0.5, 0.5, 0.1161]], "relaxed_in": "r²SCAN", "before_relaxation": {"source": "a calculated one from the Alexandria database", "space_group": "P4/mmm", "cell": {"a": 3.821, "c": 15.926}, "sites": [["La", "1a", 0, 0, 0], ["La", "2g", 0, 0, 0.2257], ["La", "2h", 0.5, 0.5, 0.3885], ["Zn", "1b", 0, 0, 0.5], ["Zn", "2h", 0.5, 0.5, 0.1177]]}}, "values": {"formation_energy_eV_per_atom": -0.261, "energy_above_hull_meV_per_atom": 3, "cohesive_energy_eV_per_atom": 3.27, "band_gap_eV": 0.0, "states_at_fermi_level_per_eV_per_atom": 0.85, "unenhanced_sommerfeld_coefficient_mJ_per_K2_per_mol_of_atoms": 1.99, "density_g_per_cm3": 6.31, "volume_Å3_per_atom": 29.32, "magnetic_order": "ferrimagnetic", "kind_of_order_is_decided_in_this_method": false, "net_moment_μB_per_formula_unit": 1.45, "dimensions_of_bonding": 3, "is_polar": false, "nearest_neighbours_Å": {"La–Zn": 3.2}, "neighbours": {"La1": "8 Zn at 3.28 Å and 6 La (2 at 3.58 and 4 at 3.82 Å)", "La2": "4 Zn at 3.20 Å and 9 La (1 at 3.58, 4 at 3.81 and 4 at 3.82 Å)", "La3": "4 Zn at 3.22 Å and 9 La (1 at 3.51, 4 at 3.81 and 4 at 3.82 Å)", "Zn1": "8 La at 3.22 Å [cube]", "Zn2": "8 La (4 at 3.20 and 4 at 3.28 Å)"}, "shortest_distances_of_other_pairs_Å": {"Zn–Zn": 3.73}, "lowest_mixture_of_other_formulas": [{"formula": "La2Zn", "space_group": "I4/mmm", "share_of_atoms": 0.75, "formation_energy_eV_per_atom": -0.242, "structure_is_by_analogy": true}, {"formula": "LaZn", "space_group": "Pm-3m", "share_of_atoms": 0.25, "formation_energy_eV_per_atom": -0.329, "structure_is_from": "the Materials Project"}], "energy_above_that_mixture_meV_per_atom": 3}, "notes_on_the_results": {"notes": ["The relaxed crystal is itself among the listed phases, one from Alexandria.", "The magnetic order is undecided, since the lowest states are too close to rank with confidence."]}, "run_times": {"relaxation_and_ground_state": ["The learned potential PET-MAD, first guess at the structure, which DFT may not use (8 atoms): 12 s on 4 vCPUs (AMD EPYC).", "r²SCAN single point, 10 runs (8 atoms): from 18 s (243 k-points, light settings) to 89 s (243 k-points, spin-polarised, light settings) on 4 vCPUs (Intel Xeon), summing to 7.9 min.", "r²SCAN single point, 15 runs (spin-polarised): from 8 s (16 atoms, 100 k-points, light settings) to 43 s (16 atoms, 128 k-points, light settings) on 16 vCPUs, summing to 5.2 min.", "r²SCAN relaxation (8 atoms, 196 k-points, spin-polarised, 5 steps): 37 s on 16 vCPUs (Intel Xeon).", "r²SCAN single point with band energies (8 atoms, 392 k-points, bands at 111 k-points, spin-polarised): 20 s on 16 vCPUs (AMD EPYC).", "Together these used 2.2 vCPU-hours."]}}